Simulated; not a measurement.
{"material": "amorphous Sn₀.₇La₀.₃O₁.₈₅ on InAs", "family": "amorphous insulators on silicon, germanium and other cubic channels", "design": {"channel": "InAs", "host": "Sn", "guest": "La", "share": 0.3, "nitrogen": 0}, "what": "one periodic stack of amorphous Sn₀.₇La₀.₃O₁.₈₅ and InAs(001), with two interfaces", "formula": "In48La16Sn38As40O112", "method": "A stack is periodic, with two abrupt interfaces on InAs(001), and has no native oxide, interlayer, hydrogen or fixed charge. Both of the channel's faces end in In. The insulator has just enough extra anions to take the electrons of the faces' cut bonds. The insulator was melted and quenched between the faces by the learned potential PET-MAD, with every mass set to 25 u, under restraints that keep the channel whole, its back bonds free of anions, the anions apart and the film unpolarised. Then r²SCAN relaxed it for up to about eight steps at one k-point, with the channel's inner planes held, and lined up the two sides by the potentials at their atoms. The insulator's edges are medians over 6 cells of the glass alone, which PET-MAD quenched and r²SCAN relaxed. They are from PBE0 with 1/ε∞ of exact exchange, in one snapshot of PET-MAD's zero-point and 300 K vibrations. The channel's edges are HSE06's at r²SCAN's lattice, with the valence edge raised as spin–orbit coupling raises r²SCAN's. The code is our DFT code, but for the channel's lattice and spin–orbit shift and the glass's ε∞, which are VASP's.", "check_against_measurements": {"summary": "This method failed its check, against internal photoemission from one group on 12 channels and photoemission from seven groups on silicon. Between channels, a change in the insulator's conduction edge over the channel's valence edge was 0.68 eV off (root mean square), where 0.5 was allowed and predicting no change gives 0.70. A change of insulator was 0.69 eV off for electrons, against 0.64, and 0.87 for holes, against 0.92. Without silica, both were about twice as far off as predicting no change. Against internal photoemission, the conduction edges of insulators other than silica lay 0.5 eV too low on silicon, on average, and 0.5 eV too high on germanium. Barriers for holes were 0.7 eV too high on average, and Al₂O₃'s and HfO₂'s on silicon 0.9 to 2.3 eV too high. Nine of the alloy channels weren't compared, SiGe among them. The channel's gap, which the barrier for electrons subtracts, is unchecked, as are the density, the permittivity and the bonds.", "properties": {}}, "caveats": ["The potential feels no long-range field, and it sets where the ions near the interface end up, and so the interface's dipole. Melting eight pairs again in r²SCAN moved their mean barriers by up to 0.7 eV, and the standard errors leave that out.", "A stack has a gap if r²SCAN gives it over 0.3 eV at its one k-point. The others are averaged in, and the mean is unsound if they are the majority.", "By our own rule, a cell is partly crystallised if its cations' strongest Bragg peak is over half a perfect crystal's. Glassy ones have 0.15 to 0.4 of it, and some lie between.", "The hybrid's gaps of these glasses can miss those of real films by about 2 eV either way. Silica's is 9.9 eV against a measured 8.9 (Afanas'ev and Stesmans, 2000)."], "this_stack": {"electron_barrier_ev": 1.15, "hole_barrier_ev": 2.46, "r2scan_gap_at_one_k_point_ev": 1.049}, "mean_of_all_stacks": {"electron_barrier_ev": 0.763, "hole_barrier_ev": 2.848, "percent_with_a_gap": 70.0}, "partly_crystallised": false, "strongest_bragg_peak_of_the_cations": 0.181, "mean_atom_of_the_channel_faces": {"bonds_to_insulator_anions": 2.375, "bonds_to_insulator_cations": 0.188, "bonds_along_the_face": 0.0, "share_with_under_four_bonds": 0.062}, "largest_force_left_ev_angstrom": 0.439, "quench_ps": 13.8, "structure_from_learned_potential": {"lattice_angstrom": [[12.219, 0.0, 0.0], [0.0, 12.219, 0.0], [0.0, 0.0, 33.903]], "sites_fractional": [["In", 0.0107, 0.0261, 0.4526], ["In", 0.2353, 0.2552, 0.4381], ["In", 0.9422, 0.5131, 0.4586], ["In", 0.2574, 0.7556, 0.4419], ["In", 0.5404, 0.041, 0.4727], ["In", 0.7394, 0.2895, 0.4557], ["In", 0.4821, 0.487, 0.4514], ["In", 0.745, 0.7747, 0.4429], ["As", 0.1042, 0.3961, 0.4057], ["As", 0.3873, 0.122, 0.4127], ["As", 0.1211, 0.886, 0.4063], ["As", 0.3721, 0.6163, 0.402], ["As", 0.6114, 0.3759, 0.4032], ["As", 0.8673, 0.1446, 0.4121], ["As", 0.6061, 0.8991, 0.4084], ["As", 0.8607, 0.6301, 0.4018], ["In", 0.9995, 0.2527, 0.3618], ["In", 0.2574, 0.0036, 0.3622], ["In", 0.0009, 0.7518, 0.3609], ["In", 0.2434, 0.4955, 0.3591], ["In", 0.4947, 0.2421, 0.3603], ["In", 0.7506, 0.0053, 0.3636], ["In", 0.4997, 0.7526, 0.362], ["In", 0.7436, 0.496, 0.3592], ["As", 0.125, 0.125, 0.3153], ["As", 0.375, 0.375, 0.3153], ["As", 0.125, 0.625, 0.3153], ["As", 0.375, 0.875, 0.3153], ["As", 0.625, 0.125, 0.3153], ["As", 0.875, 0.375, 0.3153], ["As", 0.625, 0.625, 0.3153], ["As", 0.875, 0.875, 0.3153], ["In", 0.0, 0.0, 0.2703], ["In", 0.25, 0.25, 0.2703], ["In", 0.0, 0.5, 0.2703], ["In", 0.25, 0.75, 0.2703], ["In", 0.5, 0.0, 0.2703], ["In", 0.75, 0.25, 0.2703], ["In", 0.5, 0.5, 0.2703], ["In", 0.75, 0.75, 0.2703], ["As", 0.125, 0.375, 0.2253], ["As", 0.375, 0.125, 0.2253], ["As", 0.125, 0.875, 0.2253], ["As", 0.375, 0.625, 0.2253], ["As", 0.625, 0.375, 0.2253], ["As", 0.875, 0.125, 0.2253], ["As", 0.625, 0.875, 0.2253], ["As", 0.875, 0.625, 0.2253], ["In", 0.0, 0.25, 0.1802], ["In", 0.25, 0.0, 0.1802], ["In", 0.0, 0.75, 0.1802], ["In", 0.25, 0.5, 0.1802], ["In", 0.5, 0.25, 0.1802], ["In", 0.75, 0.0, 0.1802], ["In", 0.5, 0.75, 0.1802], ["In", 0.75, 0.5, 0.1802], ["As", 0.125, 0.125, 0.1352], ["As", 0.375, 0.375, 0.1352], ["As", 0.125, 0.625, 0.1352], ["As", 0.375, 0.875, 0.1352], ["As", 0.625, 0.125, 0.1352], ["As", 0.875, 0.375, 0.1352], ["As", 0.625, 0.625, 0.1352], ["As", 0.875, 0.875, 0.1352], ["In", 0.0033, 0.9935, 0.0882], ["In", 0.251, 0.2493, 0.093], ["In", 0.004, 0.5001, 0.0929], ["In", 0.2503, 0.7474, 0.0869], ["In", 0.504, 0.9956, 0.0907], ["In", 0.7448, 0.2556, 0.0898], ["In", 0.5016, 0.5051, 0.0866], ["In", 0.7392, 0.7604, 0.0896], ["As", 0.133, 0.3803, 0.0508], ["As", 0.384, 0.1322, 0.0504], ["As", 0.1128, 0.8567, 0.0406], ["As", 0.3899, 0.64, 0.0388], ["As", 0.6194, 0.372, 0.0387], ["As", 0.8848, 0.1398, 0.0477], ["As", 0.6171, 0.8806, 0.0373], ["As", 0.8705, 0.6236, 0.0516], ["In", 0.0251, 0.2618, 0.9993], ["In", 0.249, 0.0052, 0.0137], ["In", 0.9327, 0.7315, 0.99], ["In", 0.2751, 0.4805, 0.0045], ["In", 0.481, 0.2435, 0.9929], ["In", 0.7183, 0.0582, 0.0098], ["In", 0.47, 0.7975, 0.9806], ["In", 0.7826, 0.4781, 0.0034], ["Sn", 0.1029, 0.5948, 0.5271], ["O", 0.496, 0.8295, 0.5491], ["Sn", 0.0782, 0.2694, 0.8503], ["O", 0.1347, 0.0445, 0.7535], ["O", 0.7292, 0.569, 0.6685], ["O", 0.1334, 0.1157, 0.9905], ["O", 0.9625, 0.2544, 0.7123], ["O", 0.567, 0.7748, 0.9307], ["Sn", 0.919, 0.8065, 0.511], ["Sn", 0.3675, 0.4596, 0.5371], ["O", 0.4065, 0.3274, 0.5675], ["La", 0.3192, 0.1986, 0.7601], ["Sn", 0.8485, 0.3406, 0.5756], ["Sn", 0.311, 0.9717, 0.915], ["Sn", 0.102, 0.2998, 0.6852], ["O", 0.0298, 0.5934, 0.5798], ["O", 0.6187, 0.5729, 0.8912], ["Sn", 0.2163, 0.8981, 0.7413], ["Sn", 0.7282, 0.9519, 0.7777], ["Sn", 0.7878, 0.7375, 0.6769], ["O", 0.5328, 0.1735, 0.5996], ["O", 0.6975, 0.2636, 0.567], ["Sn", 0.9422, 0.8107, 0.9021], ["O", 0.4014, 0.1664, 0.9432], ["O", 0.8246, 0.8752, 0.5535], ["O", 0.1562, 0.8277, 0.7916], ["O", 0.6377, 0.9344, 0.591], ["O", 0.5162, 0.2734, 0.7642], ["La", 0.0815, 0.4838, 0.9134], ["O", 0.3607, 0.7204, 0.9369], ["O", 0.1794, 0.1914, 0.8146], ["O", 0.2098, 0.6215, 0.7313], ["Sn", 0.6831, 0.5429, 0.5135], ["Sn", 0.5947, 0.1879, 0.7187], ["O", 0.0059, 0.4457, 0.664], ["Sn", 0.7727, 0.5703, 0.909], ["O", 0.4235, 0.5326, 0.8729], ["O", 0.1751, 0.5754, 0.9682], ["O", 0.6533, 0.953, 0.5075], ["O", 0.2225, 0.6836, 0.5009], ["O", 0.2925, 0.423, 0.7898], ["Sn", 0.1659, 0.083, 0.6204], ["O", 0.6231, 0.1464, 0.9714], ["O", 0.7969, 0.3298, 0.633], ["O", 0.8641, 0.0365, 0.8001], ["Sn", 0.1288, 0.9397, 0.5494], ["O", 0.7027, 0.3621, 0.8363], ["Sn", 0.6633, 0.8191, 0.5447], ["Sn", 0.0776, 0.5719, 0.6984], ["Sn", 0.8716, 0.4089, 0.8281], ["O", 0.1267, 0.4221, 0.7258], ["O", 0.0135, 0.1104, 0.8717], ["O", 0.9049, 0.3875, 0.9742], ["La", 0.4484, 0.0032, 0.5776], ["Sn", 0.7175, 0.8443, 0.8592], ["Sn", 0.6754, 0.2155, 0.6274], ["O", 0.7262, 0.2717, 0.739], ["O", 0.0514, 0.7923, 0.5489], ["Sn", 0.1441, 0.4958, 0.7789], ["O", 0.5258, 0.6792, 0.7025], ["Sn", 0.3656, 0.6456, 0.7172], ["Sn", 0.1999, 0.7545, 0.8441], ["Sn", 0.3663, 0.7586, 0.5242], ["O", 0.3705, 0.7301, 0.8466], ["O", 0.5587, 0.4178, 0.5172], ["O", 0.4004, 0.4986, 0.6895], ["O", 0.7285, 0.4081, 0.921], ["O", 0.5675, 0.5057, 0.6223], ["O", 0.6514, 0.9838, 0.8363], ["O", 0.3815, 0.8308, 0.4726], ["Sn", 0.6426, 0.376, 0.7777], ["Sn", 0.5444, 0.2579, 0.5411], ["Sn", 0.5701, 0.4296, 0.8679], ["O", 0.1462, 0.6091, 0.6458], ["O", 0.9812, 0.6592, 0.4928], ["O", 0.0428, 0.8271, 0.8572], ["Sn", 0.1064, 0.4734, 0.612], ["O", 0.5955, 0.6034, 0.4701], ["Sn", 0.1954, 0.7178, 0.9414], ["La", 0.0896, 0.2749, 0.5274], ["La", 0.9717, 0.0501, 0.7145], ["O", 0.3241, 0.0912, 0.6256], ["O", 0.6315, 0.486, 0.7328], ["O", 0.1198, 0.166, 0.4714], ["O", 0.761, 0.7228, 0.5021], ["O", 0.0558, 0.4543, 0.4992], ["O", 0.8432, 0.9439, 0.8813], ["O", 0.0476, 0.4216, 0.8222], ["O", 0.0675, 0.1444, 0.6587], ["O", 0.6217, 0.0505, 0.7503], ["O", 0.9202, 0.877, 0.9565], ["O", 0.0133, 0.5823, 0.7562], ["Sn", 0.8446, 0.2934, 0.9278], ["O", 0.0747, 0.8679, 0.7134], ["Sn", 0.4803, 0.6868, 0.8919], ["O", 0.348, 0.4079, 0.4813], ["O", 0.2117, 0.608, 0.8154], ["O", 0.7817, 0.8071, 0.8062], ["O", 0.2579, 0.9125, 0.8592], ["O", 0.1516, 0.1062, 0.5622], ["O", 0.0089, 0.3607, 0.5845], ["O", 0.766, 0.1787, 0.8925], ["La", 0.4519, 0.9023, 0.8218], ["O", 0.5403, 0.4836, 0.8109], ["O", 0.7941, 0.4406, 0.4832], ["O", 0.1106, 0.9317, 0.6099], ["O", 0.5077, 0.2941, 0.8848], ["O", 0.1341, 0.3334, 0.9572], ["La", 0.9482, 0.7678, 0.7579], ["O", 0.8005, 0.732, 0.8918], ["O", 0.6699, 0.0922, 0.6698], ["O", 0.6447, 0.6543, 0.5593], ["O", 0.3664, 0.9396, 0.971], ["O", 0.6489, 0.1863, 0.4933], ["O", 0.9657, 0.3381, 0.891], ["O", 0.4507, 0.9881, 0.8856], ["O", 0.8823, 0.8795, 0.46], ["O", 0.9008, 0.2353, 0.5332], ["O", 0.9168, 0.1735, 0.9571], ["O", 0.6609, 0.8499, 0.6714], ["O", 0.8426, 0.9261, 0.736], ["La", 0.5686, 0.1319, 0.9036], ["O", 0.1777, 0.6498, 0.8889], ["O", 0.2078, 0.4775, 0.5579], ["O", 0.7782, 0.4884, 0.5638], ["Sn", 0.7075, 0.5785, 0.6075], ["La", 0.3859, 0.2672, 0.6496], ["Sn", 0.5613, 0.5233, 0.6809], ["O", 0.9169, 0.2494, 0.8236], ["O", 0.4628, 0.1172, 0.5229], ["O", 0.4257, 0.6472, 0.773], ["O", 0.4118, 0.6114, 0.5427], ["O", 0.2495, 0.2386, 0.702], ["O", 0.4474, 0.1271, 0.7032], ["O", 0.1728, 0.8796, 0.9358], ["La", 0.0374, 0.0377, 0.9409], ["O", 0.8845, 0.5307, 0.8688], ["O", 0.0037, 0.9807, 0.5133], ["O", 0.5817, 0.8522, 0.7678], ["O", 0.5825, 0.2991, 0.6706], ["O", 0.7756, 0.7072, 0.7336], ["La", 0.5076, 0.9244, 0.7104], ["O", 0.8036, 0.456, 0.7775], ["O", 0.2003, 0.3367, 0.8846], ["La", 0.6294, 0.6656, 0.7723], ["O", 0.2844, 0.8909, 0.5502], ["La", 0.1211, 0.0117, 0.8227], ["O", 0.1935, 0.3466, 0.6356], ["La", 0.8355, 0.4003, 0.7053], ["Sn", 0.7386, 0.9633, 0.637], ["Sn", 0.3719, 0.5492, 0.8159], ["O", 0.3458, 0.9819, 0.7686], ["La", 0.7906, 0.0711, 0.5373], ["O", 0.8035, 0.6115, 0.9637], ["La", 0.0103, 0.7591, 0.6217], ["O", 0.9539, 0.6837, 0.6856], ["O", 0.3575, 0.3601, 0.9721], ["Sn", 0.2654, 0.2573, 0.9332], ["O", 0.8751, 0.8868, 0.6548], ["O", 0.212, 0.1032, 0.911], ["Sn", 0.8559, 0.106, 0.8517], ["O", 0.5802, 0.7588, 0.8477], ["O", 0.0163, 0.6914, 0.9366], ["O", 0.7914, 0.0969, 0.6061], ["O", 0.3364, 0.8144, 0.712], ["O", 0.809, 0.7054, 0.6176]]}, "structure_after_r2scan": {"lattice_angstrom": [[12.219, 0.0, 0.0], [0.0, 12.219, 0.0], [0.0, 0.0, 33.903]], "sites_fractional": [["In", 0.0346, 0.0388, 0.4538], ["In", 0.254, 0.2724, 0.4409], ["In", 0.9431, 0.5016, 0.4599], ["In", 0.2517, 0.7465, 0.4412], ["In", 0.5507, 0.0401, 0.4729], ["In", 0.7445, 0.2824, 0.4548], ["In", 0.4813, 0.485, 0.4482], ["In", 0.7485, 0.7711, 0.4456], ["As", 0.108, 0.3956, 0.4063], ["As", 0.3891, 0.1232, 0.4134], ["As", 0.121, 0.8853, 0.4071], ["As", 0.37, 0.6137, 0.4001], ["As", 0.615, 0.3716, 0.4029], ["As", 0.8757, 0.1401, 0.4131], ["As", 0.6096, 0.8977, 0.411], ["As", 0.8637, 0.628, 0.4041], ["In", 0.0029, 0.2539, 0.3621], ["In", 0.2587, 0.0058, 0.363], ["In", 0.9996, 0.7505, 0.3613], ["In", 0.2409, 0.4926, 0.3579], ["In", 0.4935, 0.2409, 0.3602], ["In", 0.7515, 0.0046, 0.3644], ["In", 0.5006, 0.7534, 0.3626], ["In", 0.745, 0.4974, 0.3598], ["As", 0.125, 0.125, 0.3153], ["As", 0.375, 0.375, 0.3153], ["As", 0.125, 0.625, 0.3153], ["As", 0.375, 0.875, 0.3153], ["As", 0.625, 0.125, 0.3153], ["As", 0.875, 0.375, 0.3153], ["As", 0.625, 0.625, 0.3153], ["As", 0.875, 0.875, 0.3153], ["In", 0.0, 0.0, 0.2703], ["In", 0.25, 0.25, 0.2703], ["In", 0.0, 0.5, 0.2703], ["In", 0.25, 0.75, 0.2703], ["In", 0.5, 0.0, 0.2703], ["In", 0.75, 0.25, 0.2703], ["In", 0.5, 0.5, 0.2703], ["In", 0.75, 0.75, 0.2703], ["As", 0.125, 0.375, 0.2253], ["As", 0.375, 0.125, 0.2253], ["As", 0.125, 0.875, 0.2253], ["As", 0.375, 0.625, 0.2253], ["As", 0.625, 0.375, 0.2253], ["As", 0.875, 0.125, 0.2253], ["As", 0.625, 0.875, 0.2253], ["As", 0.875, 0.625, 0.2253], ["In", 0.0, 0.25, 0.1802], ["In", 0.25, 0.0, 0.1802], ["In", 0.0, 0.75, 0.1802], ["In", 0.25, 0.5, 0.1802], ["In", 0.5, 0.25, 0.1802], ["In", 0.75, 0.0, 0.1802], ["In", 0.5, 0.75, 0.1802], ["In", 0.75, 0.5, 0.1802], ["As", 0.125, 0.125, 0.1352], ["As", 0.375, 0.375, 0.1352], ["As", 0.125, 0.625, 0.1352], ["As", 0.375, 0.875, 0.1352], ["As", 0.625, 0.125, 0.1352], ["As", 0.875, 0.375, 0.1352], ["As", 0.625, 0.625, 0.1352], ["As", 0.875, 0.875, 0.1352], ["In", 0.0074, 0.9895, 0.0882], ["In", 0.2519, 0.2471, 0.0924], ["In", 0.0052, 0.4988, 0.0923], ["In", 0.2478, 0.7499, 0.0859], ["In", 0.5077, 0.9912, 0.0904], ["In", 0.7467, 0.2531, 0.0897], ["In", 0.5026, 0.5029, 0.0865], ["In", 0.7408, 0.7586, 0.0881], ["As", 0.124, 0.3697, 0.0497], ["As", 0.385, 0.1255, 0.0507], ["As", 0.1112, 0.8562, 0.0378], ["As", 0.3798, 0.6289, 0.0374], ["As", 0.6138, 0.3634, 0.0389], ["As", 0.8859, 0.1336, 0.0476], ["As", 0.6147, 0.873, 0.0351], ["As", 0.8682, 0.6153, 0.0489], ["In", 0.0147, 0.2538, 0.9966], ["In", 0.2573, 0.9981, 0.0115], ["In", 0.927, 0.7032, 0.9835], ["In", 0.2697, 0.4605, 0.0043], ["In", 0.4802, 0.232, 0.9924], ["In", 0.7199, 0.0513, 0.0098], ["In", 0.4599, 0.772, 0.9804], ["In", 0.7746, 0.4646, 0.003], ["Sn", 0.1107, 0.5696, 0.5274], ["O", 0.4921, 0.8076, 0.5491], ["Sn", 0.0888, 0.2219, 0.8484], ["O", 0.1476, 0.9981, 0.7483], ["O", 0.752, 0.5305, 0.669], ["O", 0.1584, 0.1222, 0.9833], ["O", 0.9774, 0.2149, 0.7083], ["O", 0.5617, 0.7127, 0.9364], ["Sn", 0.9098, 0.7784, 0.5173], ["Sn", 0.3779, 0.4405, 0.5369], ["O", 0.4154, 0.3127, 0.5698], ["La", 0.3353, 0.1578, 0.7571], ["Sn", 0.8562, 0.3285, 0.5753], ["Sn", 0.3069, 0.9209, 0.9093], ["Sn", 0.1167, 0.2693, 0.6833], ["O", 0.0585, 0.5886, 0.5823], ["O", 0.6414, 0.5567, 0.8757], ["Sn", 0.2346, 0.8578, 0.7332], ["Sn", 0.75, 0.9131, 0.7747], ["Sn", 0.804, 0.6926, 0.6833], ["O", 0.5449, 0.1565, 0.5988], ["O", 0.7045, 0.2591, 0.5675], ["Sn", 0.9702, 0.7826, 0.8968], ["O", 0.4025, 0.1473, 0.9446], ["O", 0.8155, 0.8559, 0.5582], ["O", 0.1693, 0.7837, 0.782], ["O", 0.6247, 0.888, 0.6018], ["O", 0.535, 0.228, 0.7638], ["La", 0.0913, 0.45, 0.9048], ["O", 0.3504, 0.7396, 0.9219], ["O", 0.187, 0.1439, 0.8112], ["O", 0.2327, 0.5705, 0.7305], ["Sn", 0.6828, 0.5328, 0.5152], ["Sn", 0.6146, 0.1498, 0.7165], ["O", 0.0189, 0.4236, 0.6645], ["Sn", 0.784, 0.5503, 0.9035], ["O", 0.4379, 0.5066, 0.8716], ["O", 0.1979, 0.546, 0.9588], ["O", 0.6396, 0.9498, 0.5176], ["O", 0.2184, 0.6692, 0.5002], ["O", 0.3064, 0.3705, 0.7891], ["Sn", 0.1936, 0.0586, 0.6209], ["O", 0.6306, 0.1445, 0.9707], ["O", 0.8175, 0.2951, 0.6326], ["O", 0.8891, 0.9931, 0.7986], ["Sn", 0.1334, 0.9313, 0.548], ["O", 0.7192, 0.3194, 0.8354], ["Sn", 0.6569, 0.8036, 0.5493], ["Sn", 0.0909, 0.5422, 0.7007], ["Sn", 0.8863, 0.3682, 0.8296], ["O", 0.125, 0.3824, 0.7274], ["O", 0.0197, 0.0753, 0.8706], ["O", 0.8811, 0.3588, 0.9727], ["La", 0.4594, 0.9884, 0.5728], ["Sn", 0.7371, 0.8233, 0.859], ["Sn", 0.6916, 0.1881, 0.6249], ["O", 0.7445, 0.2297, 0.739], ["O", 0.0427, 0.7952, 0.5514], ["Sn", 0.1611, 0.4509, 0.7791], ["O", 0.546, 0.6301, 0.7002], ["Sn", 0.3853, 0.5977, 0.7134], ["Sn", 0.2182, 0.7178, 0.8355], ["Sn", 0.3645, 0.7415, 0.522], ["O", 0.3897, 0.707, 0.8391], ["O", 0.5601, 0.4062, 0.5201], ["O", 0.4209, 0.4482, 0.6865], ["O", 0.724, 0.387, 0.9137], ["O", 0.5881, 0.4778, 0.6218], ["O", 0.6832, 0.9641, 0.8323], ["O", 0.385, 0.8079, 0.4701], ["Sn", 0.661, 0.3314, 0.7777], ["Sn", 0.5542, 0.2462, 0.5428], ["Sn", 0.5959, 0.398, 0.8683], ["O", 0.164, 0.5848, 0.6497], ["O", 0.9794, 0.6383, 0.4985], ["O", 0.0432, 0.7747, 0.8441], ["Sn", 0.1195, 0.4575, 0.6132], ["O", 0.5889, 0.5933, 0.4734], ["Sn", 0.1949, 0.6886, 0.9341], ["La", 0.0998, 0.2565, 0.5308], ["La", 0.9865, 0.0049, 0.7048], ["O", 0.3498, 0.0676, 0.6256], ["O", 0.6478, 0.4442, 0.7341], ["O", 0.1383, 0.1729, 0.471], ["O", 0.7551, 0.7035, 0.5045], ["O", 0.0599, 0.4355, 0.4982], ["O", 0.8659, 0.9167, 0.8788], ["O", 0.0661, 0.3808, 0.8236], ["O", 0.0864, 0.1201, 0.6551], ["O", 0.6456, 0.0078, 0.7456], ["O", 0.9315, 0.8474, 0.9513], ["O", 0.0352, 0.5505, 0.7592], ["Sn", 0.8354, 0.2637, 0.9252], ["O", 0.1101, 0.8428, 0.6957], ["Sn", 0.4866, 0.6634, 0.8876], ["O", 0.3532, 0.3931, 0.4798], ["O", 0.2367, 0.563, 0.8129], ["O", 0.7903, 0.7699, 0.807], ["O", 0.2583, 0.8783, 0.8511], ["O", 0.1727, 0.0924, 0.564], ["O", 0.0148, 0.3577, 0.5839], ["O", 0.7666, 0.1428, 0.8906], ["La", 0.4649, 0.8812, 0.8186], ["O", 0.554, 0.4357, 0.8105], ["O", 0.7924, 0.4337, 0.4833], ["O", 0.14, 0.9109, 0.6085], ["O", 0.5156, 0.269, 0.8812], ["O", 0.1222, 0.3228, 0.9547], ["La", 0.9562, 0.722, 0.7689], ["O", 0.8196, 0.7105, 0.8907], ["O", 0.6958, 0.068, 0.6677], ["O", 0.648, 0.6385, 0.5637], ["O", 0.3524, 0.9104, 0.9686], ["O", 0.6614, 0.1746, 0.4924], ["O", 0.9531, 0.3084, 0.8865], ["O", 0.4498, 0.9602, 0.8835], ["O", 0.8716, 0.8747, 0.4722], ["O", 0.9096, 0.224, 0.5339], ["O", 0.92, 0.1505, 0.9545], ["O", 0.7001, 0.8219, 0.6772], ["O", 0.87, 0.8712, 0.7361], ["La", 0.5592, 0.1085, 0.9051], ["O", 0.1825, 0.6222, 0.8814], ["O", 0.2159, 0.45, 0.5565], ["O", 0.7915, 0.4789, 0.5642], ["Sn", 0.7222, 0.5628, 0.6094], ["La", 0.4033, 0.2508, 0.6485], ["Sn", 0.5848, 0.47, 0.6805], ["O", 0.93, 0.2084, 0.82], ["O", 0.4666, 0.1173, 0.5208], ["O", 0.4425, 0.5897, 0.7693], ["O", 0.4067, 0.5955, 0.5425], ["O", 0.2656, 0.2098, 0.6999], ["O", 0.4679, 0.0939, 0.7007], ["O", 0.148, 0.843, 0.9232], ["La", 0.0403, 0.014, 0.9405], ["O", 0.8962, 0.5064, 0.8641], ["O", 0.0173, 0.0006, 0.5141], ["O", 0.5968, 0.8137, 0.7668], ["O", 0.6022, 0.2773, 0.6704], ["O", 0.7906, 0.6534, 0.739], ["La", 0.5256, 0.8828, 0.708], ["O", 0.823, 0.4138, 0.778], ["O", 0.1989, 0.2845, 0.8862], ["La", 0.6384, 0.6227, 0.7739], ["O", 0.287, 0.8796, 0.5443], ["La", 0.1106, 0.9698, 0.8145], ["O", 0.2054, 0.3271, 0.6352], ["La", 0.8569, 0.3598, 0.7065], ["Sn", 0.7562, 0.9311, 0.6339], ["Sn", 0.3919, 0.4949, 0.8134], ["O", 0.3668, 0.94, 0.7597], ["La", 0.8116, 0.0502, 0.5295], ["O", 0.8028, 0.586, 0.9594], ["La", 0.038, 0.7538, 0.6297], ["O", 0.9698, 0.6613, 0.6907], ["O", 0.3443, 0.3326, 0.9746], ["Sn", 0.2504, 0.2157, 0.9403], ["O", 0.9092, 0.8997, 0.6493], ["O", 0.2169, 0.0587, 0.9118], ["Sn", 0.8595, 0.0719, 0.8489], ["O", 0.5887, 0.7603, 0.8541], ["O", 0.0209, 0.6536, 0.9325], ["O", 0.7826, 0.0639, 0.5974], ["O", 0.3567, 0.7654, 0.7078], ["O", 0.8234, 0.6888, 0.6233]]}, "definitions": "The barrier for holes is the channel's valence edge less the insulator's, and that for electrons is the insulator's conduction edge less the channel's. By our own rule, the glass's valence edge passes over one filled level for every 20 anions, which in oxides usually puts it 0.2 to 0.7 eV under the highest, and with nitrogen can put it further. Its conduction edge passes over up to as many empty levels that are spread over fewer than ten atoms.", "run_times": ["r²SCAN and HSE06 on the channel's crystal in our DFT code (8 atoms): 52 s on 16 vCPUs (AMD EPYC).", "melt, quench and vibrations of the glass with PET-MAD, 6 runs (114 atoms): 973 to 2,774 s each on 4 vCPUs (AMD EPYC, Intel Xeon).", "r²SCAN relaxation of the glass in our DFT code, 6 runs (114 atoms): 178 to 932 s each on 16 vCPUs (AMD EPYC, Intel Xeon).", "levels of the glass in our DFT code, once with HSE06 and twice with dielectric-dependent PBE0, 6 runs (114 atoms): 423 to 770 s each on 16 vCPUs (AMD EPYC, Intel Xeon).", "melt and quench of the insulator on the channel with PET-MAD, 10 runs (254 atoms): 618 to 1,556 s each on 16 vCPUs (AMD EPYC, Intel Xeon).", "r²SCAN relaxation of the stack in our DFT code, 10 runs (254 atoms): 526 to 1,559 s each on 16 vCPUs (AMD EPYC, Intel Xeon)."]}